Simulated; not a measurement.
{"formula": "NiSbS", "space_group": "P2_13", "property": "optical response and colour of a metal", "method": {"name": "r²SCAN", "program": "dft", "known_error": "In our tests on 21 metals, its reflectance near 633 nm missed the measured one by 4 percentage points in the median, but by 19 to 28 in copper, TiN and AuAl₂, and in an earlier test by 38 in VN."}, "notes": ["The spectrum is that of independent particles, without local fields or spin–orbit coupling. The free electrons' damping isn't calculated, but taken as 0.1 eV. The transitions between bands are smeared by 0.1 eV, and their lifetimes, which would smooth peaks and dips, are left out.", "A reflectance is a flat surface's at normal incidence, and the colour is that of its mirror reflection in daylight. They and ε are means over polarisations. The film is free-standing and has that mean ε, and the sunlight is AM1.5G. The sphere is far smaller than the wavelength, and a value for a range is a mean over photon energy. The dip is the lowest clear local minimum from 390 to 750 nm, and its place is only rough.", "The lowest plasmon is taken as the first energy at which ε₁ rises through zero with an ε₂ under 2, or under 5 if that zero is sharp. The strongest peak of energy loss can lie far higher."], "values": {"unscreened_plasma_energy_of_free_electrons_eV": 2.47, "lowest_plasmon_eV": 6.21, "interband_onset_eV": null, "reflectance_percent": {"450 nm": 50, "550 nm": 43, "633 nm": 45, "650 nm": 46}, "permittivity_at_633_nm": {"ε1": 6.2, "ε2": 16}, "dip_in_reflectance": {"wavelength_nm": 530, "reflectance_percent": 43}, "interband_ε2": {"0.5 eV": 80, "0.75 eV": 24, "1 eV": 17, "1.25 eV": 27, "1.5 eV": 21, "2 eV": 16, "3 eV": 19, "5 eV": 8.5}, "colour_CIELAB": {"L*": 72, "a*": 4, "b*": -6, "C*": 8}, "sunlight_absorbed_by_an_opaque_piece_percent": 49, "daylight_through_a_10_nm_film_percent": 28, "absorption_of_a_small_sphere_in_water_um2_per_um3": {"400 to 700 nm": 11, "700 to 1350 nm": 5.2}, "mean_interband_ε2_from_800_to_2500_nm": 29}, "structure": {"cell": {"a": 5.933}, "sites": [["Ni", "4a", 0.267, 0.267, 0.267], ["Sb", "4a", 0.6226, 0.6226, 0.6226], ["S", "4a", 0.8689, 0.8689, 0.8689]], "relaxed_in": "r²SCAN", "starting_structure": "a measured one from the Crystallography Open Database"}, "ground_state": {"method": "r²SCAN", "program": "dft", "energy_above_hull_meV_per_atom": 0, "magnetic_order": "none"}, "notes_on_the_results": {"notes": ["The mean ε₁ first rises through zero at 0.24 eV, but with an ε₂ of 85 that is too damped to count as a plasmon. The lowest zero that is sharp, or has little loss, is the plasmon at 6.21 eV.", "Up to 8 eV, the mean ε₂ of the transitions between bands has local peaks of 85 at 0.4 eV, 27 at 1.2 eV, 21 at 2.8 eV and 7.6 at 6.7 eV. It is already over 1 at 0.3 eV, the lowest energy that is looked at, so no onset is given. A clear window, in which it stays under 1 just above the plasmon, is looked for only where the plasmon lies under 5 eV.", "Between 0.5 and 5 eV, a small sphere of it in water absorbs with its most prominent peak at 0.86 eV, where its cross-section for each volume is 6.2 μm² per μm³ and ε is −0.58 + 14i. By 5 eV that cross-section has risen further, to 58. The sphere's plasmon needs ε₁ near −3.5 and a small ε₂."]}, "run_times": {"this_property": ["r²SCAN single point with independent-particle optics (12 atoms, 432 k-points, 82 empty bands): 29 min on 4 vCPUs (Intel Xeon)."]}}